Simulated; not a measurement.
{"formula": "C11H18N6", "space_group": "P-1", "property": "relaxed structure and formation energy", "method": {"name": "r²SCAN+rVV10", "program": "dft", "known_error": "On molecular and organic crystals with hydrogen in our tests, none with a Hubbard U, it put 14 formation energies 0.1 eV per atom below their measured enthalpies, and made volumes 5% too small, on average. Its competing phases and elements may have used any of our builds. Put on one zero, their energies agreed within 0.13 meV per atom in nine of ten, but about one magnetic run in fifty ended in another state."}, "notes": ["A learned potential took the relaxation's first steps, and DFT finished it. No distortion of lower symmetry was looked for, except any that an order of spins or orbitals brings, so the crystal may be unstable against one.", "The hull is built from a list of measured and predicted phases of these elements, in the same method. Most of those were relaxed by a learned potential and then loosely by DFT, which in a few left the potential's cell as it was.", "The formation energy leaves out zero-point energy, which matters with so much hydrogen.", "The cohesive energy is relative to free atoms, and not to free molecules.", "An organic compound can lie far above the hull and still keep, since its bonds change only over high barriers.", "The groups are judged by their atoms' distances, and leave out bonds to metals.", "A label such as C1 counts that element's sites, in the structure's order.", "The formation energy is relative to graphite, H₂ molecules and N₂ molecules.", "Our list of phases has no other structure of this formula, so none was compared.", "In a crystal of molecules, the gap in r²SCAN+rVV10 was typically 35 to 45% narrower than by G₀W₀ in our tests."], "values": {"formation_energy_eV_per_atom": -0.059, "energy_above_hull_meV_per_atom": 191, "cohesive_energy_eV_per_atom": 4.5, "band_gap_eV": 4.83, "gap_is_direct": false, "least_direct_gap_eV": 4.89, "density_g_per_cm3": 1.42, "volume_Å3_per_atom": 7.8, "magnetic_order": "none", "covalent_groups_of_non_metals_per_formula_unit": {"C11H18N6": 1}, "dimensions_of_bonding": 0, "is_polar": false, "nearest_neighbours_Å": {"C–H": 1.09, "C–N": 1.29}, "neighbours": {"C1, C4, C5, C6, C7, C8, C9 and C11": "2 H at 1.09 to 1.10 Å (107 to 110° apart), 1 N at 1.46 to 1.48 Å and 1 C at 1.54 to 1.55 Å (N–C–C 99 to 106°)", "C2 and C10": "3 N at 1.29 to 1.39 Å", "C3": "2 H at 1.09 and 1.10 Å (109° apart) and 2 N at 1.43 and 1.44 Å (N–C–N 113°)", "H1, H2, H3, H4, H5, H6, H7, H8, H9, H10, H11, H12, H13, H14, H15, H16, H17 and H18": "1 C at 1.09 to 1.10 Å", "N1 and N5": "2 C (1 at 1.29 and 1 at 1.48 Å) (103 to 104° apart)", "N2, N3, N4 and N6": "3 C at 1.36 to 1.47 Å"}, "lowest_mixture_of_other_formulas": [{"formula": "NH3", "space_group": "P2_13", "share_of_atoms": 0.686, "formation_energy_eV_per_atom": -0.365, "structure_is_from": "the Materials Project"}, {"formula": "C", "share_of_atoms": 0.314}], "energy_above_that_mixture_meV_per_atom": 191}, "structure": {"cell": {"a": 5.413, "b": 10.201, "c": 10.313, "alpha": 75.79, "beta": 82.88, "gamma": 84.04}, "sites": [["C", "2i", 0.0213, 0.3648, 0.1665], ["C", "2i", 0.0646, 0.8517, 0.8036], ["C", "2i", 0.1361, 0.0806, 0.8211], ["C", "2i", 0.1495, 0.2679, 0.2839], ["C", "2i", 0.2808, 0.7137, 0.9709], ["C", "2i", 0.291, 0.598, 0.3887], ["C", "2i", 0.3539, 0.8599, 0.9478], ["C", "2i", 0.3646, 0.8192, 0.4598], ["C", "2i", 0.4244, 0.0887, 0.6053], ["C", "2i", 0.4143, 0.2612, 0.7144], ["C", "2i", 0.4645, 0.5443, 0.2788], ["H", "2i", 0.0397, 0.8931, 0.2257], ["H", "2i", 0.0588, 0.5389, 0.8127], ["H", "2i", 0.0658, 0.2869, 0.3811], ["H", "2i", 0.1259, 0.1264, 0.907], ["H", "2i", 0.1499, 0.3849, 0.0734], ["H", "2i", 0.113, 0.6462, 0.3514], ["H", "2i", 0.142, 0.6881, 0.0589], ["H", "2i", 0.1859, 0.8675, 0.4249], ["H", "2i", 0.2521, 0.5193, 0.48], ["H", "2i", 0.27, 0.1029, 0.5421], ["H", "2i", 0.3491, 0.2804, 0.2764], ["H", "2i", 0.3474, 0.8929, 0.0413], ["H", "2i", 0.3603, 0.512, 0.2097], ["H", "2i", 0.3474, 0.7967, 0.5693], ["H", "2i", 0.4418, 0.6402, 0.9843], ["H", "2i", 0.4157, 0.5439, 0.6748], ["H", "2i", 0.4943, 0.9824, 0.6291], ["H", "2i", 0.4597, 0.1271, 0.1069], ["N", "2i", 0.1091, 0.1291, 0.2753], ["N", "2i", 0.1602, 0.9361, 0.8652], ["N", "2i", 0.1699, 0.7207, 0.8472], ["N", "2i", 0.346, 0.1334, 0.7294], ["N", "2i", 0.3845, 0.3423, 0.7942], ["N", "2i", 0.4458, 0.6989, 0.4086]], "relaxed_in": "r²SCAN+rVV10", "before_relaxation": {"source": "a measured one from the Crystallography Open Database", "space_group": "P-1", "cell": {"a": 5.485, "b": 10.359, "c": 10.734, "alpha": 75.16, "beta": 83.03, "gamma": 84.73}, "sites": [["C", "2i", 0.0144, 0.3622, 0.1659], ["C", "2i", 0.0652, 0.8523, 0.8051], ["C", "2i", 0.1353, 0.0798, 0.8183], ["C", "2i", 0.1401, 0.2677, 0.2791], ["C", "2i", 0.2782, 0.7187, 0.9673], ["C", "2i", 0.2934, 0.6031, 0.389], ["C", "2i", 0.3495, 0.8631, 0.9439], ["C", "2i", 0.3771, 0.8198, 0.4559], ["C", "2i", 0.413, 0.0893, 0.6078], ["C", "2i", 0.4158, 0.2572, 0.7133], ["C", "2i", 0.455, 0.5524, 0.2813], ["H", "2i", 0.018, 0.8938, 0.2245], ["H", "2i", 0.0601, 0.555, 0.8114], ["H", "2i", 0.0629, 0.2823, 0.363], ["H", "2i", 0.1224, 0.1204, 0.8931], ["H", "2i", 0.1298, 0.3857, 0.0863], ["H", "2i", 0.1337, 0.6452, 0.3601], ["H", "2i", 0.1554, 0.6945, 0.0437], ["H", "2i", 0.2162, 0.8607, 0.4278], ["H", "2i", 0.2643, 0.5306, 0.4686], ["H", "2i", 0.2749, 0.1049, 0.5532], ["H", "2i", 0.3174, 0.2834, 0.2708], ["H", "2i", 0.3433, 0.8903, 0.0262], ["H", "2i", 0.3512, 0.5271, 0.2232], ["H", "2i", 0.3683, 0.7987, 0.5516], ["H", "2i", 0.4237, 0.6545, 0.9789], ["H", "2i", 0.438, 0.5267, 0.6808], ["H", "2i", 0.4709, 0.9936, 0.6258], ["H", "2i", 0.4842, 0.1243, 0.1032], ["N", "2i", 0.1061, 0.13, 0.2705], ["N", "2i", 0.1576, 0.9369, 0.8641], ["N", "2i", 0.1732, 0.7243, 0.8472], ["N", "2i", 0.3424, 0.1319, 0.7277], ["N", "2i", 0.3934, 0.3346, 0.7914], ["N", "2i", 0.4524, 0.7014, 0.4072]]}}, "measured": ["Measured at 173 K: a = 5.485 Å, b = 10.359 Å, c = 10.734 Å, α = 75.16°, β = 83.03° and γ = 84.73° (Khalaf et al., Dalton transactions, 2010; COD 7024398). The relaxed volume is 6.5% smaller. In the measured cell, the relaxed fractional coordinates put every atom but H within 0.11 Å of its measured place, and every H within 0.24 Å. A measured place of H is often rough, above all where it was found with X-rays, which hardly see H and put it too near the atom that it is bonded to."], "notes_on_the_results": {"notes": ["Its volume ends 6% smaller than in the measured structure from which it began. The calculation leaves out thermal and zero-point expansion.", "The strongest bonds, judged by their lengths, form separate C₁₁H₁₈N₆ groups, and the shortest contact between those is H–H at 2.22 Å. Between atoms other than H it is C–N at 3.11 Å.", "No moments survive from a start with parallel spins.", "The band gap is indirect, from the zone-boundary point k = (0, 0.5, 0) to a point near k = (0.28, −0.17, 0.5). The least direct gap lies at the zone-boundary point k = (0, 0.5, 0.5). Here k is in the reciprocal axes of the conventional cell."]}, "run_times": {"relaxation_and_ground_state": ["The learned potential PET-MAD, first guess at the structure, which DFT may not use (70 atoms): 49 s on 4 vCPUs (AMD EPYC).", "r²SCAN+rVV10 single point (70 atoms, 16 k-points, spin-polarised): 27 s on 16 vCPUs (AMD EPYC).", "r²SCAN+rVV10 relaxation, 2 runs (70 atoms): 26 s (80 k-points, 2 steps) and 38 s (16 k-points, 14 steps) on 16 vCPUs (AMD EPYC).", "r²SCAN+rVV10 single point with band energies, 2 runs (70 atoms, 20 k-points): 17 s (bands at 53 k-points) and 21 s (bands at 32 k-points) on 16 vCPUs (AMD EPYC).", "Together these used 38 vCPU-minutes."]}}